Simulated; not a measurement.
{"formula": "InSn2Bi", "space_group": "R3m", "property": "Bader charges", "method": {"name": "r²SCAN+rVV10, with Bader's analysis of the density", "program": "our DFT code", "known_error": "In our tests on over 100 crystals, our DFT code's and VASP's mean charges of an element differed by 0.01 e in the median, and by about 0.3 e at most, in perchlorates, where our DFT code's match a calculation with all the electrons."}, "notes": ["A Bader charge is not an oxidation state: in a salt it's usually smaller, and in an alloy it also counts how the atoms share the space.", "Our own script averages the atoms' charges, and gives any maximum of the density on a bond between two like atoms of a non-metal or metalloid to those atoms.", "Electrons between the atoms, as in an electride, count as an atom's unless the density has a maximum there.", "The values leave out spin–orbit coupling."], "values": {"mean_charges_e": {"In": 0.13, "Sn": -0.03, "Bi": -0.07}, "mean_basin_volumes_Å3": {"In": 27.4, "Sn": 30.4, "Bi": 33.2}}, "structure": {"cell": {"a": 4.471, "c": 21.042}, "sites": [["In", "3a", 0, 0, 0], ["Sn", "3a", 0, 0, 0.2505], ["Sn", "3a", 0, 0, 0.4082], ["Bi", "3a", 0, 0, 0.8299]], "relaxed_in": "r²SCAN+rVV10", "starting_structure": "a calculated one from the Alexandria database"}, "ground_state": {"method": "r²SCAN+rVV10", "program": "our DFT code", "energy_above_hull_meV_per_atom": 127, "magnetic_order": "none"}, "run_times": {"this_property": ["Our DFT code, r²SCAN+rVV10 single point with Bader charges (4 atoms, 2,048 k-points): 57 s on 4 vCPUs (Intel Xeon)."]}}